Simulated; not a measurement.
{"formula": "PdAuSi", "space_group": "F-43m", "property": "optical response and colour of a metal", "method": {"name": "r²SCAN", "program": "dft", "known_error": "In our tests on 21 metals, its reflectance near 633 nm missed the measured one by 4 percentage points in the median, but by 19 to 28 in copper, TiN and AuAl₂, and in an earlier test by 38 in VN."}, "notes": ["The spectrum is that of independent particles, without local fields or spin–orbit coupling. The free electrons' damping isn't calculated, but taken as 0.1 eV. The transitions between bands are smeared by 0.1 eV, and their lifetimes, which would smooth peaks and dips, are left out.", "A reflectance is a flat surface's at normal incidence, and the colour is that of its mirror reflection in daylight. They and ε are means over polarisations. The film is free-standing and has that mean ε, and the sunlight is AM1.5G. The sphere is far smaller than the wavelength, and a value for a range is a mean over photon energy.", "r²SCAN puts the filled d bands of Au too high, so any transitions from them begin too low, in a true metal by some tenths of an eV.", "The lowest plasmon is taken as the first energy at which ε₁ rises through zero with an ε₂ under 2, or under 5 if that zero is sharp. The strongest peak of energy loss can lie far higher. Over 8 eV ε₁ often grazes zero, so the plasmon can be many eV wide, and another zero could have counted. Its energy hasn't been tested against measurement."], "values": {"unscreened_plasma_energy_of_free_electrons_eV": 8.57, "lowest_plasmon_eV": 16.21, "interband_onset_eV": null, "reflectance_percent": {"450 nm": 47, "550 nm": 75, "633 nm": 90, "650 nm": 91}, "permittivity_at_633_nm": {"ε1": -13, "ε2": 2.6}, "interband_ε2": {"0.5 eV": 47, "0.75 eV": 12, "1 eV": 5.1, "1.25 eV": 2.9, "1.5 eV": 1.9, "2 eV": 1.8, "3 eV": 3.5, "5 eV": 6.8}, "plasmonic_quality_−ε1/ε2_at_633_nm": 4.9, "colour_CIELAB": {"L*": 90, "a*": 2, "b*": 26, "C*": 26}, "sunlight_absorbed_by_an_opaque_piece_percent": 18, "daylight_through_a_10_nm_film_percent": 59, "absorption_of_a_small_sphere_in_water_um2_per_um3": {"400 to 700 nm": 42, "700 to 1350 nm": 0.8}, "mean_interband_ε2_from_800_to_2500_nm": 9.3}, "structure": {"cell": {"a": 5.829}, "sites": [["Pd", "4a", 0, 0, 0], ["Au", "4b", 0.5, 0.5, 0.5], ["Si", "4c", 0.25, 0.25, 0.25]], "relaxed_in": "r²SCAN", "starting_structure": "a calculated one from the Open Quantum Materials Database"}, "ground_state": {"method": "r²SCAN", "program": "dft", "energy_above_hull_meV_per_atom": 79, "magnetic_order": "none"}, "notes_on_the_results": {"notes": ["The mean ε₁ first rises through zero at 3.04 eV, but with an ε₂ of 3.9 that is too damped to count as a plasmon. With such a loss a zero counts only if its width is under a fifth of its energy, and this one's width is 1.05 eV. The lowest zero that is sharp, or has little loss, is the plasmon at 16.21 eV.", "Up to 8 eV, the mean ε₂ of the transitions between bands has a local peak of 11 at 4.2 eV. It is already over 1 at 0.3 eV, the lowest energy that is looked at, so no onset is given. A clear window, in which it stays under 1 just above the plasmon, is looked for only where the plasmon lies under 5 eV.", "Between 0.5 and 5 eV, a small sphere of it in water absorbs with its most prominent peak at 2.72 eV, where its cross-section for each volume is 74 μm² per μm³ and ε is −2.8 + 3.8i. The sphere's plasmon needs ε₁ near −3.5 and a small ε₂."]}, "run_times": {"this_property": ["r²SCAN single point with independent-particle optics (3 atoms, 11×11×11 k-mesh, 43 bands, k·p interpolation between the k-points): 23 s on 4 vCPUs (AMD EPYC)."]}}